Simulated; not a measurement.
{"formula": "YNiGaGe2", "space_group": "Cmmm", "property": "surface energy and work function", "of": {"face": "(0 1 0)", "termination": "GaGe, with Ni at 1.22 Å beneath it as cut"}, "method": {"name": "r²SCAN on a slab", "program": "dft", "known_error": "In our r²SCAN tests, work functions were 0.2 eV too low on average and up to 0.7 (37 faces of 16 crystals), and five elements' mean surface energies within 21% of measurement; compounds' are untested."}, "notes": ["The surface stress is rough: in our test on one face of a metal, it went from 0.8 to 1.9 N/m with the mesh and the thickness.", "The cut breaks 6.1 Ga–Ga (2.45 Å) and 6.1 Ge–Ge (2.50 Å) bonds per nm², for the two new faces together.", "The slab is bare and stoichiometric. A learned potential (PET-OMat) chose its cut and starting positions, from which r²SCAN relaxed it. A reconstruction may have been missed, and no other thickness was tried."], "structure": {"cell": {"a": 4.083, "b": 21.88, "c": 4.025}, "sites": [["Y", "4i", 0, 0.1684, 0], ["Ni", "4j", 0, 0.3876, 0.5], ["Ga", "4j", 0, 0.0559, 0.5], ["Ge", "4i", 0, 0.4428, 0], ["Ge", "4j", 0, 0.284, 0.5]], "relaxed_in": "r²SCAN", "starting_structure": "a calculated one, made by putting other elements into a structure from the Materials Project or the Crystallography Open Database and relaxing it with the learned potential PET-OMat", "slab": {"atoms": 10, "thickness_A": 10.9, "surface_cell": {"a": 4.02, "b": 4.08, "gamma": 90.0}}}, "values": {"surface_energy_J_per_m2": 1.28, "work_function_eV": 4.61, "tensile_surface_stress_averaged_over_directions_N_per_m": 0.3, "outer_atoms_move_out_from_slab_middle_A": {"Ge": 0.08, "Ga": -0.15}}, "ground_state": {"method": "r²SCAN", "program": "dft", "energy_above_hull_meV_per_atom": 20, "magnetic_order": "none"}, "run_times": {"this_property": ["The learned potential PET-OMat, first guess at the structure, which DFT may not use (10 atoms): 11 s on 4 vCPUs (AMD EPYC).", "The learned potential PET-OMat, screening and relaxations of candidate slabs, 3 runs (at most 112 atoms): from 22 s (1 face) to 4.1 min (14 faces) on 16 vCPUs (AMD EPYC), summing to 5.3 min.", "r²SCAN relaxation in a fixed cell, 4 runs (cell with vacuum): from 12 s (10 atoms, 81 k-points, 5 steps) to 61 s (40 atoms, 28 k-points, 7 steps) on 16 vCPUs (AMD EPYC), summing to 3.0 min.", "r²SCAN single point, 6 runs: from 20 s (10 atoms, 1,190 k-points) to 1.7 min (30 atoms, 70 k-points, cell with vacuum) on 16 vCPUs, summing to 4.4 min.", "r²SCAN single point (10 atoms, 196 k-points, cell with vacuum): 73 s on 4 vCPUs (Intel Xeon).", "Together these used 3.5 vCPU-hours.", "These runs were for 4 cuts of its faces together."]}}